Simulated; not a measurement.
{"formula": "K6AgF12", "space_group": "R-3", "property": "refractive index and optical absorption", "method": {"name": "r²SCAN by independent particles, moved to HSE06's gap, without excitons, local fields, phonons or spin–orbit coupling", "program": "dft", "known_error": "We have no test on magnets, and in our tests on 54 other crystals with direct gaps over 1.2 eV, it missed the refractive index measured below the gap by 3% on average."}, "notes": ["The onsets share the error of HSE06's gap. We have no test on such magnets, and in our tests on 44 magnetic insulators of 3d metals HSE06 missed the measured gap by 0.7 eV on average.", "Coordinates of k are in the reciprocal axes of the conventional cell.", "The remaining notes are on the crystal's structure and ground state.", "r²SCAN can choose the wrong magnetic order, or give one to a crystal that really has none."], "caution": "Some of these results are doubtful; see the notes after them.", "structure": {"cell": {"a": 11.011, "c": 10.272}, "sites": [["K", "18f", 0.0576, 0.4825, 0.3228], ["Ag", "3a", 0, 0, 0], ["F", "18f", 0.0382, 0.1763, 0.8918], ["F", "18f", 0.0902, 0.2643, 0.389]], "relaxed_in": "r²SCAN", "starting_structure": "a calculated one from the Alexandria database"}, "values": {"refractive_index_at_long_wavelengths": 1.49, "electronic_permittivity": 2.21, "refractive_index_at_589_nm": 1.54, "refractive_index_at_589_nm_by_polarisation": {"across c": 1.53, "along c": 1.55}, "birefringence_at_long_wavelengths": 0.007, "birefringence_at_589_nm": 0.02, "abbe_number": null, "onset_of_direct_absorption_at_1_per_μm_eV": 2.39, "onset_above_band_gap_eV": 0.06, "onset_of_direct_absorption_at_10_per_μm_eV": 4.85, "direct_absorption_at_589_nm_per_μm": 0, "efficiency_of_an_ideal_solar_cell_0.5_μm_thick_by_direct_absorption_percent": 5.3}, "ground_state": {"method": "r²SCAN", "program": "dft", "energy_above_hull_meV_per_atom": 53, "magnetic_order": "ferrimagnetic"}, "notes_on_the_results": {"notes": ["Every transition is moved up by 1.91 eV, which makes the least direct gap 2.34 eV, as in HSE06. That is also its band gap.", "The transition across r²SCAN's least direct gap, at the zone-boundary point k = (0, 1, 0.5), is forbidden or nearly so: its Kane energy 2|p|²/m is under 0.01 eV. No transition at that point up to 3.0 eV higher has a mean Kane energy of 1 eV.", "Some polarisation reaches 1 per μm at 2.39 eV, and at 2.48 eV all of them do, a spread of 0.09 eV. By axis, it is first reached at 2.48 eV across c and 2.39 eV along c.", "Up to 9 eV, the mean ε₂, smoothed by 0.1 eV, has peaks of 0.30 at 2.5 eV, 2.5 at 5.0 eV, 4.2 at 5.5 eV and 3.1 at 5.9 eV.", "The mean index doesn't rise from 656 nm to 486, where it is 1.52 and 1.40, so it has no Abbe number.", "Sunlight (AM1.5G) offers 8.4 mA/cm² above the band gap of 2.34 eV, of which a film 500 nm thick on a mirror, with no reflection at its front, absorbs 2.8. With only the radiative loss of a perfect absorber with that gap, a film's efficiency would be 5.3%. That is as uncertain as the absorption near the edge.", "The shift exceeds the gap that it corrects, so the strength of the absorption near the edge is uncertain. Where that absorption is strong, the index is uncertain too, even at long wavelengths. In a magnet one shift for all transitions is crude, and those within an ion's own shell, which colour many such crystals, are missing.", "The remaining notes are on the crystal's structure and ground state.", "Without a U, the gap in r²SCAN of a compound with moments on an open d shell can be several times too narrow."]}, "run_times": {"this_property": ["HSE06 single point with band energies (19 atoms, 3×3×3 k-mesh, bands at 4 k-points, spin-polarised): 75 s on 16 vCPUs (Intel Xeon).", "r²SCAN single point with independent-particle optics (19 atoms, 128 k-points, 150 bands, k·p interpolation between the k-points, spin-polarised): 63 s on 16 vCPUs (Intel Xeon).", "r²SCAN single point with independent-particle optics (19 atoms, 128 k-points, 1 k-point for the optics, 23 empty bands, spin-polarised): 50 s on 16 vCPUs (Intel Xeon).", "Together these used 50 vCPU-minutes."]}}